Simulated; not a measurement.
{"formula": "K2CaCuCl5", "space_group": "Cmc2_1", "property": "refractive index and optical absorption", "method": {"name": "r²SCAN+rVV10 by independent particles, moved to HSE06's gap, without excitons, local fields, phonons or spin–orbit coupling", "program": "dft", "known_error": "In our tests on 54 crystals with direct gaps over 1.2 eV, it missed the refractive index measured below the gap by 3% on average, while Abbe numbers were about a quarter too high, and absorption near the edge was often only half the measured."}, "notes": ["The onsets rest on HSE06's gap, which is too narrow in such halides, and leave out excitons, which lower a real edge and so take back part of that error. In our tests on five, that gap lay from 1.5 eV under the measured edge of absorption to 0.3 above it.", "The remaining notes are on the crystal's structure and ground state.", "r²SCAN binds monovalent Cu in halides too weakly against divalent Cu and the metal, by 0.3 to 0.5 eV for each Cu atom in our tests against measurement. So it makes the real CuCl, CuBr and CuI unstable, and halides with less Cu too stable.", "r²SCAN+rVV10 puts Cu's and Ag's filled d levels too high, so such a compound's gap is typically 1 to 2 eV too narrow, and can close."], "caution": "Some of these results are doubtful; see the notes after them.", "structure": {"cell": {"a": 4.026, "b": 17.697, "c": 12.688}, "sites": [["K", "4a", 0, 0.1127, 0], ["K", "4a", 0, 0.1266, 0.3657], ["Ca", "4a", 0, 0.1996, 0.6744], ["Cu", "4a", 0, 0.4671, 0.2437], ["Cl", "4a", 0, 0.0438, 0.6599], ["Cl", "4a", 0, 0.2958, 0.0291], ["Cl", "4a", 0, 0.3077, 0.3208], ["Cl", "4a", 0, 0.3513, 0.6811], ["Cl", "4a", 0, 0.5023, 0.4129]], "relaxed_in": "r²SCAN+rVV10", "starting_structure": "a calculated one from the Alexandria database"}, "values": {"refractive_index_at_long_wavelengths": 1.68, "electronic_permittivity": 2.83, "refractive_index_at_589_nm": 1.71, "refractive_index_at_589_nm_by_polarisation": {"along a": 1.73, "along b": 1.69, "along c": 1.7}, "birefringence_at_long_wavelengths": 0.032, "birefringence_at_589_nm": 0.038, "abbe_number": 42, "onset_of_direct_absorption_at_1_per_μm_eV": 4.2, "onset_above_band_gap_eV": 0.06, "onset_of_direct_absorption_at_10_per_μm_eV": 5.97, "direct_absorption_at_589_nm_per_μm": 0, "efficiency_of_an_ideal_solar_cell_0.5_μm_thick_by_direct_absorption_percent": 0.0}, "ground_state": {"method": "r²SCAN+rVV10", "program": "dft", "energy_above_hull_meV_per_atom": 11, "magnetic_order": "none"}, "notes_on_the_results": {"notes": ["Every transition is moved up by 1.41 eV, which makes the least direct gap 4.14 eV, as in HSE06. That is also its band gap.", "The transition across r²SCAN+rVV10's least direct gap, at Γ, is weak: its Kane energy 2|p|²/m is 0.86 eV, as a mean over polarisations (2.1 along a, 0.00 along b and 0.52 along c). That is summed over the 2 transitions within about 0.03 eV of the lowest. The first transition at that point whose mean Kane energy is 1 eV or more lies 2.87 eV higher.", "Some polarisation reaches 1 per μm at 4.16 eV, and at 5.37 eV all of them do, a spread of 1.21 eV. By axis, it is first reached at 4.16 eV along a, 5.37 eV along b and 4.29 eV along c.", "Up to 11 eV, the mean ε₂, smoothed by 0.1 eV, has peaks of 0.34 at 5.0 eV, 0.85 at 6.1 eV, 1.1 at 7.6 eV and 4.4 at 10.4 eV.", "Spin–orbit coupling, which is left out, narrows the band gap by 0.08 eV, and may move the onsets by as much."]}, "run_times": {"this_property": ["HSE06 single point with band energies (18 atoms, 24 k-points, bands at 2 k-points): 23 s on 16 vCPUs (AMD EPYC).", "r²SCAN+rVV10 single point with independent-particle optics (18 atoms, 81 k-points, 175 bands, k·p interpolation between the k-points): 60 s on 16 vCPUs (Intel Xeon).", "r²SCAN+rVV10 single point with independent-particle optics (18 atoms, 81 k-points, 1 k-point for the optics, 47 empty bands): 36 s on 16 vCPUs (Intel Xeon).", "Together these used 32 vCPU-minutes."]}}